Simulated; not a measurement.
{"formula": "AsSe", "space_group": "Pmma", "property": "Bader charges", "method": {"name": "r²SCAN+rVV10, with Bader's analysis of the density", "program": "our DFT code", "known_error": "In our tests on over 100 crystals, our DFT code's and VASP's mean charges of an element differed by 0.01 e in the median, and by about 0.3 e at most, in perchlorates, where our DFT code's match a calculation with all the electrons."}, "notes": ["A Bader charge is not an oxidation state: in a salt it's usually smaller, and in an alloy it also counts how the atoms share the space.", "Our own script averages the atoms' charges, and gives any maximum of the density on a bond between two like atoms of a non-metal or metalloid to those atoms.", "Electrons between the atoms, as in an electride, count as an atom's unless the density has a maximum there."], "structure": {"cell": {"a": 5.4, "b": 3.489, "c": 6.247}, "sites": [["As", "2e", 0.25, 0, 0.0135], ["Se", "2f", 0.25, 0.5, 0.2799]], "relaxed_in": "r²SCAN+rVV10", "starting_structure": "a calculated one from the Alexandria database"}, "values": {"mean_charges_e": {"As": 0.37, "Se": -0.37}, "mean_basin_volumes_Å3": {"As": 23.1, "Se": 35.5}}, "ground_state": {"method": "r²SCAN+rVV10", "program": "our DFT code", "energy_above_hull_meV_per_atom": 105, "magnetic_order": "none"}, "notes_on_the_results": {"notes": ["The remaining notes are on the crystal's structure and ground state.", "Another structure of this formula, a measured one (COD 9013605) in space group P2_1/c, made of separate As₄Se₄ molecules, lies 100 meV per atom below the crystal."]}, "run_times": {"this_property": ["Our DFT code, r²SCAN+rVV10 single point with Bader charges (4 atoms, 1,764 k-points): 9 s on 16 vCPUs (AMD EPYC)."]}}